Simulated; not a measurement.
{"formula": "ZnGa2O4", "space_group": "Imma", "property": "point defect", "of": {"defect": "interstitial Ga"}, "method": {"name": "HSE06 supercell at one k-point, with the atoms held where r²SCAN left them after a search in PBEsol, and corrected for its size", "program": "VASP 6.6.1, with our DFT code for the band gap and the permittivities, and pydefect 0.10.1 for the correction"}, "notes": ["Charges from +3 to +1 were calculated, in a supercell of 84 atoms whose images lie 10.2 Å apart. There, at one mean-value k-point, away from Γ, VASP relaxed eight defect structures with PBEsol, and then, with r²SCAN, the best at each charge that the defect held. A relaxation stops, often at its first step in the second functional, once it is predicted to gain under 4 meV more in the first or 8 meV in the second, and that gain is counted. One that runs out of steps may have up to 50 meV left. The size correction (after Kumagai and Oba) uses a static permittivity of 10.8 to 11.9 by axis.", "Only its likeliest places were calculated, so a lower one may have been missed. Only the nearest neighbours are listed, so longer bonds may be left out.", "The remaining notes are on the crystal's structure and ground state.", "The gap of an oxide of Zn, Cd, In or tetravalent Sn in r²SCAN is often half the real one."], "caution": "Some of these results are doubtful; see the notes after them.", "structure": {"cell": {"a": 5.811, "b": 5.934, "c": 8.328}, "sites": [["Zn", "4c", 0.25, 0.25, 0.25], ["Ga", "4a", 0, 0, 0], ["Ga", "4e", 0, 0.25, 0.6347], ["O", "8h", 0, 0.005, 0.2354], ["O", "8i", 0.2352, 0.25, 0.9979]], "relaxed_in": "r²SCAN", "starting_structure": "a guess, made by putting other elements into another crystal's structure, and relaxing or resizing it with learned potentials"}, "values": {"host_band_gap_eV": 3.36, "stable_charges": null, "transition_levels": [{"charges": "+3/+1", "above_valence_band_eV": 2.72, "below_conduction_band_eV": 0.64}, {"charges": "+1/0", "above_valence_band_eV": null, "below_conduction_band_eV": null}]}, "ground_state": {"method": "r²SCAN", "program": "our DFT code", "energy_above_hull_meV_per_atom": 57, "magnetic_order": "none"}, "notes_on_the_results": {"notes": ["VASP then ran HSE06 on four of the defect's structures and on the perfect cell, with the atoms held. Those are the states that were stable in r²SCAN or might become so, and the hybrid hasn't tested any other charge. The valence-band top is the perfect cell's highest level, moved by r²SCAN's step from its k-point to the true top, and the gap of 3.4 eV is HSE06's by our DFT code.", "The study in r²SCAN has these doubts. No charge more negative than +1 was calculated. The defect may rearrange again to take more carriers, so which of those are stable isn't known. The hybrid ran only on its structures, so a level beside a charge of 0 isn't settled here either.", "As the Fermi level rises through the gap, the defect's charge seems to go from +3 to +1, then 0. (+3/+1) lies 2.72 eV above the valence-band top and 0.64 eV below the conduction-band bottom. It takes more than one electron at once (negative U), and there the charge +2 lies 0.62 eV higher. (+1/0) is shallow: no supercell had that charge, and a hydrogen-like model with a calculated band mass of 0.26 free-electron masses binds it by roughly 0.027 eV. No negative state was found to be stable in the gap.", "Counting from the valence-band top, the study from r²SCAN's energies, in the same gap, has (+3/+1) at 2.71 eV; (+1/0) shallow, about 0.027 eV from the conduction-band bottom by a hydrogen-like model. Not all of that study's levels are settled.", "At a charge of +3, it has 4 O at 1.80 to 1.85 Å, and 2 Zn atoms have moved 0.8 to 0.9 Å away from it. At a charge of +1, it has 4 O at 1.92 to 1.95 Å and 1 Ga at 2.25 Å.", "No run was made at a charge of 0, so a deeper state there isn't ruled out. No run was made at a negative charge, since the search stops where PBEsol shows no level of the defect's own for more electrons, so such a state isn't ruled out.", "HSE06 often makes so wide a gap too narrow, by a few tenths of an eV or, in the widest, by over 2 eV, so levels may lie further from one edge or both than is given, and one just inside the true gap may be missed.", "The remaining notes are on the crystal's structure and ground state.", "The crystal lies 57 meV per atom above another structure of this formula, one from the Materials Project in space group Fd-3m."], "on_the_method": {"known_error": "This sort of defect wasn't checked systematically, but donors' levels deeper than 0.1 eV were 0.3 eV from measured ones on average, and anion vacancies' 0.5 eV."}}, "run_times": {"this_property": ["Our DFT code, r²SCAN single point (14 atoms, 4×4×4 k-mesh): 8 s on 4 vCPUs (AMD EPYC).", "Our DFT code, HSE06 single point (14 atoms, 4×4×4 k-mesh): 16 s on 16 vCPUs (AMD EPYC).", "Our DFT code, r²SCAN single point with band energies (14 atoms, 5×5×5 k-mesh, bands at 4 k-points): 12 s on 4 vCPUs (AMD EPYC).", "Our DFT code, r²SCAN DFPT Γ-point phonons, permittivity and Born charges with their ground state (14 atoms, 5×5×5 k-mesh, further k-points of its own for the field's response): 43 s on 16 vCPUs (AMD EPYC).", "pydefect, finite-size charge corrections, 19 runs: 2 to 6 s each on 4 vCPUs, summing to 47 s.", "Its runs, timed or not, include those on the perfect crystal, and the semilocal search for the defect's structures."]}}